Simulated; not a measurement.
{"what": "The passage of one Cr atom through monolayer 1T-HfS₂ with no defect.", "series": ["Metals through monolayer 1T-HfS₂ with no defect (the metal changes)", "Cr through openings in monolayer 1T-HfS₂ (the opening changes)", "Cr through sheets with no defect (the sheet changes)"], "method": "Plane-wave PAW DFT in our DFT code, with a smooth cutoff about 480 eV, Gaussian smearing of 0.01 eV, a dipole correction and a search for lower electronic states at each minimum and top. Structures, and every value that names no other method, are from r²SCAN+rVV10 on Γ alone, at its own lattice constant. The values of HSE06+rVV10, rev-vdW-DF2, RPBE are single points at those structures, and not their own minima or saddles. HSE06's rVV10 has our DFT code's own fitted damping. RPBE has no dispersion. Each value under energies includes the change that r²SCAN+rVV10 gave on a Γ-centred 3×3 k-mesh. The periodic cell is neutral, with one guest, and the sheet free-standing, with no substrate, metal film or field. Energies are static, with no zero-point or thermal terms, and with collinear spin and no spin–orbit coupling.", "search": "The learned potential PET-MAD-S 1.6 proposed the structures: it dropped the atom on up to ten spots of each face (or of one, where they're alike) and put it at 16 random places in the sheet, all within 2.4 Å of the cell's middle, and relaxed 14 ways through, of which 3 had their minima relaxed in DFT. The minima and tops given here were then relaxed in r²SCAN+rVV10, with every atom free and the cell fixed, the tops by a climbing elastic band. The atom was also dropped on any of the usual sites that those lacked in r²SCAN+rVV10 itself. The path is the lowest over all those hops, which may be joined through copies by symmetry. Hops that looked far lower than the highest weren't climbed. No path was tried on which the atom stays behind in place of one of the sheet's, so a lower route may exist.", "lab_check": "The barriers are unchecked, as we found no measured one for a metal's passage through a known opening. Against related measurements, mostly on supported sheets or bulk crystals, r²SCAN+rVV10 missed two of our marks. Taking a top under the free atom's energy plus 0.3 eV as passable, it gave 4 of 5 reported outcomes (3 of them inferred with DFT's help), but not the only one that was blocked, Au at bilayer silica. For K on graphene it gave a binding 46% (0.46 eV) stronger, and a height just over 7% lower, than those on graphite, against marks of 25% and 7%. It met our marks on 6 bond lengths in graphene's holes (1.2% off on average; 4 are EXAFS fits of N-doped carbon powders) and on adatoms' sites and magnetism (5 of 6 right, but not Co's site).", "known_errors": "The search can miss a lower path or minimum. A second one, with other random starts and twice the effort, moved 5 of 58 random cases' barriers by over 0.1 eV: one down by 0.4 eV (53%), and four up by 8 to 14%. Another learned potential led DFT to a barrier over 0.1 eV lower in 2 of 27 (by 4 to 5%), and to such a deeper minimum in 1 of 28 (by 7% of its binding). Cells about twice as large moved 10 barriers by 0.05 eV on average (1.5% of their mean, but 45% of the smallest), and their binding energies by up to 7%, though the cases that depend most on the k-mesh weren't among them. In 4 cases VASP, on the same structures, differed by up to 0.02 eV in the barrier (at most 8%) and up to 0.13 eV in the binding energy (29% of that one).", "definitions": "A minimum counts if the guest has pulled none of the sheet's atoms from its place, or else only where no other was found. A landing is the lowest such one that an atom dropped from that side relaxed into, which can lie within the sheet, or at which the proposed paths stopped at over 1.9 Å from the middle on that side, if the way from there has the same top. A barrier is the path's top over that landing, so it leaves out the energy to get away again afterwards. The binding energy is the free atom's and the empty sheet's, less that of the deepest minimum that counts, which needn't lie on the path. A height is over the sheet's middle plane, as that lies about the atom. The solid metal is antiferromagnetic bcc Cr.", "doubts": ["Some of these results are doubtful; see the notes after them."], "empty_sheet": {"cell": "Hf16S32", "unstrained_lattice_constant_A": 3.633, "faces_are_alike": true, "widest_straight_channel_radius_to_the_nuclei_A": 1.21, "cell_moment_muB": {"r²SCAN+rVV10": 0.0, "HSE06+rVV10": 0.0, "rev-vdW-DF2": 0.0, "RPBE": 0.0}, "highest_filled_and_lowest_empty_level_from_the_upper_vacuum_eV": {"r²SCAN+rVV10": [-6.69, -5.09], "HSE06+rVV10": [-7.04, -4.94]}}, "free_atom_moment_muB": {"r²SCAN+rVV10": 6.0, "HSE06+rVV10": 6.0, "rev-vdW-DF2": 6.0, "RPBE": 6.0}, "outcome": "In r²SCAN+rVV10 the cell's moment is 4 μB at the upper landing and 2 at the top, so the barrier assumes that the spin changes freely on the way.", "energies": {"barrier_from_above_eV": {"r²SCAN+rVV10": 3.39, "HSE06+rVV10": 3.66, "rev-vdW-DF2": 2.77, "RPBE": 2.85}, "binding_energy_eV": {"r²SCAN+rVV10": 2.39, "HSE06+rVV10": 2.18, "rev-vdW-DF2": 2.65, "RPBE": 2.07}, "top_over_the_free_atom_eV": {"r²SCAN+rVV10": 1.0, "HSE06+rVV10": 1.48, "rev-vdW-DF2": 0.12, "RPBE": 0.78}, "deepest_minimum_over_the_solid_metal_eV": {"r²SCAN+rVV10": 1.35}, "top_over_the_solid_metal_eV": {"r²SCAN+rVV10": 4.75}}, "agreement": {"barrier_from_above": "The 4 functionals span 0.89 eV (26% of r²SCAN+rVV10's value), and agree on the sign.", "binding_energy": "The 4 functionals span 0.58 eV (24% of r²SCAN+rVV10's value), and agree on the sign.", "top_over_the_free_atom": "The 4 functionals span 1.36 eV (136% of r²SCAN+rVV10's value), and agree on the sign."}, "rates": {"about": "log₁₀ of the passages a second of an atom at the upper landing, by Arrhenius's law with an assumed, and not calculated, attempt frequency of 10¹³ per second. It leaves out getting away on the far side, and the atom's leaving by easier ways.", "at_100_C": {"r²SCAN+rVV10": -32.8, "HSE06+rVV10": -36.4, "rev-vdW-DF2": -24.4, "RPBE": -25.5, "spread_in_decades": 12.0}, "at_400_C": {"r²SCAN+rVV10": -12.4, "HSE06+rVV10": -14.4, "rev-vdW-DF2": -7.7, "RPBE": -8.3, "spread_in_decades": 6.7}}, "landing_from_above": {"height_A": 2.32, "nearest_neighbours_A": {"S": [2.33, 2.33, 2.33], "Hf": [3.15, 3.21, 3.21]}, "guest_hirshfeld_moment_muB": 3.96, "guest_bader_charge_e": 0.99, "largest_move_of_a_sheet_atom_A": 0.08, "cell_moment_muB": {"r²SCAN+rVV10": 4.0, "HSE06+rVV10": 4.0, "rev-vdW-DF2": 4.0, "RPBE": 4.0}, "highest_filled_and_lowest_empty_level_from_the_upper_vacuum_eV": {"r²SCAN+rVV10": [-4.89, -4.79], "HSE06+rVV10": [-4.93, -4.64]}}, "top_of_the_path": {"height_A": 0.33, "nearest_neighbours_A": {"S": [2.33, 2.35, 2.38, 2.6], "Hf": [2.56, 2.6, 2.89]}, "guest_hirshfeld_moment_muB": 2.56, "guest_bader_charge_e": 0.85, "sheet_bonds_opened": ["Hf–S from 2.54 to 4.05 Å", "Hf–S from 2.54 to 4.16 Å"], "largest_move_of_a_sheet_atom_A": 1.14, "cell_moment_muB": {"r²SCAN+rVV10": 2.0, "HSE06+rVV10": 4.0, "rev-vdW-DF2": 2.0, "RPBE": 2.0}, "about_the_moments": "On the finer k-mesh r²SCAN+rVV10 gives the cell 3.78 μB, so these moments, and the splitting of any levels, come partly from the coarser one.", "highest_filled_and_lowest_empty_level_from_the_upper_vacuum_eV": {"r²SCAN+rVV10": [-5.17, -5.01], "HSE06+rVV10": [-5.22, -4.91]}, "energy_of_bending_the_sheet_alone_eV": 3.47}, "path": {"about": "From above to below, in r²SCAN+rVV10, without the finer mesh. Energies count from the landing from above, and the images' include the smearing's entropy.", "steps": [{"minimum_eV": 0.0, "height_A": 2.32, "nearest_neighbours_A": {"S": [2.33, 2.33, 2.33], "Hf": [3.15, 3.21, 3.21]}}, {"hop": "climbed", "top_eV": 3.09, "images_height_A": [2.32, 2.04, 1.2, 0.91, 0.33, -0.72, -1.17, -2.04, -2.31], "images_eV": [0.0, 0.48, 1.59, 2.18, 3.09, 2.47, 1.67, 0.54, 0.0], "images_cell_moment_muB": [4.0, 4.0, 4.0, 4.0, 2.0, 4.0, 4.0, 4.0, 4.0]}, {"minimum_eV": 0.0, "height_A": -2.32, "nearest_neighbours_A": {"S": [2.33, 2.33, 2.33], "Hf": [3.15, 3.21, 3.21]}}], "higher_paths_tops_eV": [3.28, 3.32]}, "structures": {"about": "Cartesian positions in Å, from r²SCAN+rVV10, of the guest and of 24 of the sheet's atoms about its way.", "cell": [[14.533, 0.0, 0.0], [-7.267, 12.586, 0.0], [0.0, 0.0, 17.0]], "empty": ["Hf -0.91 1.57 0.00", "S 0.91 0.52 1.44", "S -0.91 -0.52 -1.44", "Hf -2.73 4.72 0.00", "S -0.91 3.67 1.44", "S -2.72 2.62 -1.44", "Hf 0.91 -1.57 0.00", "S 2.73 -2.62 1.44", "S 0.91 -3.67 -1.44", "Hf 2.72 1.57 0.00", "S 4.54 0.53 1.44", "S 2.73 -0.52 -1.44", "Hf 0.91 4.72 0.00", "S 2.72 3.67 1.44", "S 0.91 2.62 -1.44", "Hf 4.54 -1.57 0.00", "S -4.54 -2.62 1.44", "Hf -4.54 1.57 0.00", "S -2.73 0.53 1.44", "S -4.54 -0.52 -1.44", "Hf -0.91 -4.72 0.00", "Hf -2.72 -1.57 0.00", "S -0.91 -2.62 1.44", "S -2.72 -3.67 -1.44"], "landing_from_above": ["Cr -0.89 -0.53 2.34", "Hf -0.91 1.62 -0.04", "S 0.96 0.57 1.47", "S -0.90 -0.53 -1.40", "Hf -2.73 4.74 0.00", "S -0.91 3.66 1.44", "S -2.73 2.63 -1.44", "Hf 0.94 -1.59 0.00", "S 2.72 -2.62 1.45", "S 0.92 -3.67 -1.45", "Hf 2.75 1.58 -0.04", "S 4.53 0.53 1.45", "S 2.73 -0.54 -1.45", "Hf 0.92 4.72 0.01", "S 2.73 3.67 1.44", "S 0.91 2.62 -1.46", "Hf 4.54 -1.57 0.00", "S -4.54 -2.62 1.44", "Hf -4.59 1.60 -0.03", "S -2.77 0.55 1.48", "S -4.54 -0.53 -1.44", "Hf -0.90 -4.75 -0.04", "Hf -2.76 -1.60 -0.04", "S -0.92 -2.69 1.47", "S -2.72 -3.67 -1.46"], "top_of_the_path": ["Cr -0.36 -0.17 0.24", "Hf -1.16 1.96 -0.93", "S 1.10 0.34 2.01", "S -1.14 -0.36 -1.94", "Hf -2.78 4.79 -0.14", "S -0.97 3.51 1.07", "S -3.15 2.91 -1.91", "Hf 1.34 -1.99 0.97", "S 3.22 -2.97 2.01", "S 1.05 -3.56 -1.02", "Hf 2.66 1.50 0.40", "S 4.62 0.51 1.64", "S 2.38 -0.69 -0.88", "Hf 0.91 4.72 -0.11", "S 2.61 3.76 1.53", "S 1.15 2.59 -1.50", "Hf 4.66 -1.62 0.22", "S -4.47 -2.53 1.23", "Hf -4.59 1.62 -0.21", "S -2.50 0.64 0.90", "S -4.73 -0.46 -1.71", "Hf -0.90 -4.71 0.07", "Hf -2.81 -1.52 -0.49", "S -1.09 -2.42 1.34", "S -2.63 -3.77 -1.57"]}, "notes_on_the_results": {"doubts": ["The finer k-mesh moved r²SCAN+rVV10's barrier from 3.08 to 3.39 eV, so it probably depends on the cell's size too. On that mesh the guest leaves a band partly filled, which at this coverage costs an energy that a lone atom wouldn't pay."]}, "run_times": ["relaxation with r²SCAN+rVV10 in our DFT code (3 atoms): 8 s on 8 vCPUs (AMD EPYC).", "starting structures, relaxed by the learned potential PET-MAD-S 1.6 (48 atoms): 26 s on 4 vCPUs (AMD EPYC).", "r²SCAN+rVV10 relaxations in our DFT code, with searches for lower electronic states, 9 runs (48 to 49 atoms): 41 to 525 s each on 16 vCPUs (AMD EPYC, Intel Xeon).", "a search for resting places and paths, by the learned potential PET-MAD-S 1.6 (49 atoms): 478 s on 8 vCPUs (AMD EPYC).", "r²SCAN+rVV10 climbing elastic band in our DFT code, with a search for lower electronic states at its top, 4 runs (49 atoms): 749 to 1,020 s each on 16 vCPUs (AMD EPYC).", "single points in our DFT code, with searches for lower electronic states, by r²SCAN+rVV10, rev-vdW-DF2, RPBE, 4 runs (1 to 49 atoms): 35 to 435 s each on 16 vCPUs (AMD EPYC).", "HSE06+rVV10 single point in our DFT code, started from r²SCAN+rVV10's, with searches for lower electronic states, 3 runs (1 to 49 atoms): 17 to 43 s each on one H200.", "single points in our DFT code, with searches for lower electronic states, by r²SCAN+rVV10 (48 atoms): 70 s on 16 vCPUs (AMD EPYC).", "HSE06+rVV10 single point in our DFT code, started from r²SCAN+rVV10's, with searches for lower electronic states (48 atoms): 36 s on one H100.", "r²SCAN+rVV10 relaxation of the solid metal in our DFT code (2 atoms): 10 s on 8 vCPUs (AMD EPYC)."]}